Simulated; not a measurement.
{"title": "A matched pair for the selective deposition of Mo: MoCl₅, with no inhibitor, on Mo(110) and on crystalline HfO₂", "precursor": "MoCl₅ [molybdenum pentachloride]", "co-reactant": "H₂ [hydrogen]", "series": ["Selective deposition: each precursor, with no inhibitor, on two surfaces. The first is bare Mo(110), and the second is hydroxylated monoclinic HfO₂(-111), with 2.3 terminal OH and 2.3 bridging OH per nm²", "Selective deposition: MoCl₅ [molybdenum pentachloride], with no inhibitor, on two surfaces. The first is bare Mo(110), and the second is each member in turn"], "method": "Plane-wave PAW DFT, on periodic slabs. Learned potentials quenched any glass and proposed the poses and paths, and r²SCAN+rVV10 refined the lowest, so it gives the structures, bond lengths and charges. The other functionals' energies are single points on those structures, with hybrids only where the slab has a gap. A lower pose or path may exist, and only a few sorts of first reaction were searched.", "known_errors": "Such calculations failed our test of whether they predict a measured selectivity. A kinetic rule, which we fixed beforehand, turned their energies into a call of growth on one surface, on the other, or with no selectivity. It was right for 22 of 50 published cases (44%), where always saying “no selectivity” is right for 25. Of the 25 selective cases it got 6 and had 3 backwards, and it called 9 of the other 25 selective. Where all the functionals agreed it was right for 19 of 38. On 24 further cases it got 11, as does that same guess. This tests the slabs, the energies and that rule together, and says nothing of any one energy's accuracy. The simpler comparisons of rates that are given here weren't tested themselves, and neither they nor the methods' agreement should be read as a forecast of whether or where a film grows. Each surface is one small, ideal patch, which is taken to stay as it is. A rate is that of the most reactive site that was found, however scarce, so a face with few such sites can seem as reactive as one with many. Steps, grain boundaries, dirt, later reactions, the precursor's decomposition in the gas and the growth of nuclei are left out, so a ratio of first steps' rates isn't a film's selectivity. This method's transition states missed our check against measurements: r²SCAN+rVV10 put 18 of 19, mostly of small molecules on silicon and metals, lower against the gas than experiments do, and was off by 0.38 eV on average (76% of their mean size, or 3.7 decades in a rate at 250 °C), and rev-vdW-DF2 by 0.30 eV (59%). A second check judged r²SCAN+rVV10's mean errors by pass marks that we fixed beforehand. Its measurements are mostly of small molecules, and its desorptions mostly of weakly bound ones, near 200 K. The 55 free-energy barriers to desorption from metals were 22% off, mostly too high, which passes, but is no better than guessing one value for all (rev-vdW-DF2 was 30% off, mostly too low, and misses). Without Au and Ag r²SCAN+rVV10's error is 32%, which would miss. The 31 on bare oxides and graphite were 18% off, which passes (rev-vdW-DF2 was 29% off, and misses). The 20 prefactors of desorption were 1.5 decades off, mostly too high, which only just passes, but is no better than guessing one value for all. The 16 free-energy barriers to a first reaction on metals were 26% off, mostly too low, which misses (rev-vdW-DF2 was 26% off, mostly too low, and misses). The 14 free-energy barriers to a layer's decomposition on metals were 51% off, mostly too high, which misses, and is no better than guessing one value for all (rev-vdW-DF2 was 50% off, and misses). The worst was four times too high, in a perfect layer that left its fragments no free site, and 3 more layers gave no value. The 10 chances that a precursor reacts at a collision were 4.2 decades off, too high in 8, which misses, and is no better than guessing one value for all (rev-vdW-DF2 was 4.0 decades off, too high in 8, and misses). About half of those references are our estimates from the dose that saturates a face, whereas the calculation is for its best site. The 12 chances that H₂ or CH₄ reacts at a collision with a metal were 1.6 decades off, too high in 12, which passes (rev-vdW-DF2 was 1.0 decades off, too high in 10, and passes). The 43 full layers' densities were 27% off, which misses. On metals the outcome was right for 42 of 43 molecules that react on heating, and 18 of 27 that leave whole, which misses. Another 5 of its slowest cases hadn't ended. No rate was checked for a precursor of Mo, Ru or Hf, on a native oxide, or for any precursor on a layer.", "definitions": "Energies are electronic ones, in eV, with no zero-point term. A binding energy, a top and a reaction energy count from the surface and the molecule apart, and are negative where they lie lower. A reaction's top is its highest saddle, or what stands in for one, and its products may lie higher still. Its barrier is that top above the whole molecule's bound state, as it's given. No barrier was searched between that state and the gas or a path's start, so the desorption barrier is taken as the binding's size. A reaction's values are those of the site where its path was followed, and its product may lie lower at another. A table of the fastest reaction's rates takes each method's own fastest at each temperature. A star marks what is bound to the surface, and ·H a molecule or ligand that has taken up a hydrogen.", "rates": {"about": "Rates are by transition-state theory, from each named method's energies on r²SCAN+rVV10's structures, with a value for each temperature. The spread is the range of the methods' logarithms. rev-vdW-DF2 and optB88-vdW are close kin, so their agreement shows little. Gases are ideal, with their translation, rigid rotation, symmetry number and spin. Calculated vibrations are r²SCAN+rVV10's harmonic ones, of the whole molecule and of the surface's light atoms that it engages. A small imaginary one counts as real, and any under 50 cm⁻¹ is raised to that. Estimated vibrations come from a rule of ours, which turns a gas's rigid motions into soft vibrations and is fitted to calculated ones, so their prefactors are only typical ones. On 919 calculated states, most of them outside that fit, it misses the free energy's thermal part by 12% on average (about 13-fold in a rate at 280 °C), and by far more with bulky ligands, so it's shifted to match a like calculated state where there is one. Every site is taken to cover 0.2 nm², to match the calculated one, to ignore its neighbours and to trap each molecule that strikes it while it's empty. Desorption follows from that by detailed balance. “At once” marks a constant over kT/h, about 10¹³ s⁻¹, where this theory fails and no spread is given. A reaction's rate is how fast an unreacted site is converted for good, if that were its only reaction. A product can fall back until its by-product leaves, or until a further step uses it up, which is assumed to take a second. Only the time that a site spends unreacted is counted, so a rate can exceed that step's. A reaction with no barrier, whose product lies below the bound molecule, is taken straight from the gas, with no wait as that molecule, so its rate is an upper limit. An H atom that splits off an arriving molecule on a metal is assumed not to return. The rate includes the wait for a molecule, so it can't exceed the collisions, and methods that all reach that limit may still differ on the barrier. Tunnelling, other conformers and a weakly bound molecule's free gliding are left out, so the spread isn't the whole error. These are single steps on an ideal face, and not rates of growth.", "celsius": [250, 400, 550], "pressures_Pa": {"precursor": 10, "co-reactant": 100}}, "surfaces": {"Mo(110)": {"is": "bare Mo(110)", "work_function_eV": {"r²SCAN+rVV10": 4.74}}, "crystalline HfO₂": {"is": "hydroxylated monoclinic HfO₂(-111), with 2.3 terminal OH and 2.3 bridging OH per nm²", "note": "A terminal OH can lean over to bridge two Hf at almost no change of energy, so an adsorbate can move it. On the like face of ZrO₂ every OH is bridging.", "slab's_band_edges_from_the_vacuum_eV": {"r²SCAN+rVV10": {"highest_filled": -7.01, "lowest_empty": -2.15}, "HSE06-D3(BJ)": {"highest_filled": -7.74, "lowest_empty": -1.76}}}}, "precursor_on_the_clean_surfaces": {"Mo(110)": {"cell": "1.12 nm², 64 atoms before the gas, 3×3 k-points and 510 eV", "doubts": ["Some of these results are doubtful; see the notes after them."], "whole_molecule": {"held_by": "4 bonds between its Mo and the face's Mo and 8 bonds between its Cl and the face's Mo", "shortest_distances_Å": {"its Mo to the face's Mo": 2.58, "its Cl to the face's Mo": 2.41}, "its_most_stretched_bond": "Mo–Cl, by 16%", "bader_charge_of_the_bound_molecule_e": -1.8, "binding_energy_eV": {"r²SCAN+rVV10": -6.78, "rev-vdW-DF2": -6.31, "optB88-vdW": -6.23, "spread": "0.55 eV (8%)"}, "vibrations": "calculated", "desorption": {"log10_prefactor_per_second_at_400_C": 17.4, "log10_rate_constant_per_second": {"r²SCAN+rVV10": [-46.6, -32.3, -23.3], "rev-vdW-DF2": [-42.0, -28.8, -20.4], "optB88-vdW": [-41.3, -28.2, -19.9], "spread": [5.3, 4.1, 3.4]}}}, "fastest_reaction_by_r²SCAN+rVV10_at_400_C": {"equation": "MoCl₅ → MoCl₄* + Cl*", "doubts": ["Some of these results are doubtful; see the notes after them."], "sort": "scission of its Mo–Cl bond", "bader_charge_of_the_gas's_atoms_at_its_end_e": -2.19, "reaction_energy_eV": {"r²SCAN+rVV10": -7.56, "rev-vdW-DF2": -6.98, "optB88-vdW": -6.85, "spread": "0.71 eV (9%)"}, "vibrations": "calculated", "notes_on_the_results": {"doubts": ["No barrier was found on the path to its product, so its rate is an upper limit."]}}, "notes_on_the_results": {"doubts": ["The search for poses also met a reacted state (MoCl₅ → MoCl₃* + Cl* + Cl*) at about -7.7 eV in r²SCAN+rVV10, below the bound molecule and every product on the surface that is given. No path to it is given, so the molecule may be held more firmly than these values and rates suggest."]}}, "crystalline HfO₂": {"cell": "1.31 nm², 126 atoms before the gas, 1×1 k-points and 540 eV", "doubts": ["Some of these results are doubtful; see the notes after them."], "whole_molecule": {"held_by": "1 bond between its Mo and the face's O, 2 bonds between its Cl and the face's Hf and 1 hydrogen bond between its Cl and the face's H", "shortest_distances_Å": {"its Mo to the face's O": 1.8, "its Cl to the face's Hf": 2.57, "its Cl to the face's H": 2.39}, "its_most_stretched_bond": "Mo–Cl, by 17%", "bader_charge_of_the_bound_molecule_e": -0.45, "binding_energy_eV": {"r²SCAN+rVV10": -3.24, "rev-vdW-DF2": -2.77, "optB88-vdW": -3.01, "HSE06-D3(BJ)": -3.59, "ωB97M-V": -3.44, "spread": "0.82 eV (25%)"}, "vibrations": "calculated", "desorption": {"log10_prefactor_per_second_at_400_C": 17.2, "log10_rate_constant_per_second": {"r²SCAN+rVV10": [-12.4, -5.8, -1.6], "rev-vdW-DF2": [-7.9, -2.3, 1.3], "optB88-vdW": [-10.1, -4.0, -0.2], "HSE06-D3(BJ)": [-15.7, -8.4, -3.7], "ωB97M-V": [-14.3, -7.2, -2.8], "spread": [7.8, 6.1, 5.0]}}}, "fastest_reaction_by_r²SCAN+rVV10_at_400_C": {"equation": "O–H* + MoCl₅ → O–MoCl₄* + HCl, with that O pulled off the face", "sort": "exchange of its Cl with the face's O–H", "lengths_at_its_top_Å": {"O–H, parting": 1.02, "H–Cl, forming": 1.8, "Mo–O, forming": 1.95}, "top_eV": {"r²SCAN+rVV10": -2.04, "rev-vdW-DF2": -1.48, "optB88-vdW": -1.66, "HSE06-D3(BJ)": -2.21, "spread": "0.73 eV (36%)"}, "reaction_energy_with_the_by_product_in_the_gas_eV": {"r²SCAN+rVV10": -2.9, "rev-vdW-DF2": -2.37, "optB88-vdW": -2.52, "HSE06-D3(BJ)": -3.15, "spread": "0.78 eV (27%)"}, "desorption_barrier_of_the_by_product_eV": {"r²SCAN+rVV10": 0.48, "rev-vdW-DF2": 0.39, "optB88-vdW": 0.46, "HSE06-D3(BJ)": 0.46, "spread": "0.09 eV (19%)"}, "vibrations": "calculated and estimated", "log10_prefactor_per_second_at_400_C": 13.0, "notes_on_the_results": {"doubts": ["A path with a saddle 0.80 eV lower was passed over, for its poorer product or its other stages."]}}, "other_reactions": [{"equation": "MoCl₅ → MoCl₄* + Cl*", "doubts": ["Some of these results are doubtful; see the notes after them."], "r²SCAN+rVV10": {"top_eV": -2.99, "reaction_energy_eV": -3.8}, "notes_on_the_results": {"doubts": ["At 400 °C its product mostly falls back.", "Its saddle is DFT's version of a proposed path's top, and wasn't joined to the reactants and the product, so a higher one may lie on the way."]}}], "notes_on_the_results": {"doubts": ["The face has rearranged under the bound molecule, in that 1 of its Hf–O and 1 of its O–H bonds parted. The binding includes that, and no barrier to it was searched for.", "D3's coefficients for Mo switch near these structures, by a step of about 0.11 eV for each such atom, so HSE06-D3(BJ)'s values are less sure."]}}}, "co_reactant_on_the_clean_surface": {"Mo(110)": {"cell": "1.12 nm², 64 atoms before the gas, 3×3 k-points and 510 eV", "whole_molecule": {"held_by": "2 bonds between its H and the face's Mo", "shortest_distances_Å": {"its H to the face's Mo": 1.88}, "its_most_stretched_bond": "H–H, by 17%", "bader_charge_of_the_bound_molecule_e": -0.17, "binding_energy_eV": {"r²SCAN+rVV10": -0.5, "rev-vdW-DF2": -0.4, "optB88-vdW": -0.35, "spread": "0.15 eV (30%)"}, "vibrations": "calculated", "desorption": {"log10_prefactor_per_second_at_400_C": 14.4, "log10_rate_constant_per_second": {"r²SCAN+rVV10": [10.2, 11.2, 11.7], "rev-vdW-DF2": [11.1, 11.9, 12.3], "optB88-vdW": [11.6, 12.3, 12.6], "spread": [1.4, 1.1, 0.9]}}}, "fastest_reaction_by_r²SCAN+rVV10_at_400_C": {"equation": "H₂ → H* + H*", "doubts": ["Some of these results are doubtful; see the notes after them."], "sort": "scission of its H–H bond", "lengths_at_its_top_Å": {"H–H, parting": 1.06}, "bader_charge_of_the_gas's_atoms_at_its_end_e": -0.98, "barrier_eV": {"r²SCAN+rVV10": 0.05, "rev-vdW-DF2": 0.07, "optB88-vdW": 0.08, "spread": "0.03 eV"}, "top_eV": {"r²SCAN+rVV10": -0.45, "rev-vdW-DF2": -0.34, "optB88-vdW": -0.27, "spread": "0.18 eV (40%)"}, "reaction_energy_eV": {"r²SCAN+rVV10": -1.62, "rev-vdW-DF2": -1.41, "optB88-vdW": -1.33, "spread": "0.29 eV (18%)"}, "vibrations": "calculated", "log10_prefactor_per_second_at_400_C": 13.0, "notes_on_the_results": {"doubts": ["By r²SCAN+rVV10 at 400 °C its H could return within a second, so its rate holds only if that H is carried off."]}}, "log10_rate_of_the_fastest_reaction_per_site_per_second": {"r²SCAN+rVV10": [6.2, 6.2, 6.1], "rev-vdW-DF2": [6.2, 6.1, 6.0], "optB88-vdW": [6.2, 6.0, 5.9], "spread": [0.0, 0.2, 0.2]}}}, "comparison": {"about": "These are calculated steps on ideal slabs, and no forecast of whether or where a film grows, even where the methods agree. A rule that we built on such steps called 22 of 50 published cases of selective deposition rightly (44%), where always saying “no selectivity” gets 25. What follows comes from the same states as the rates above. The precursor's uptake is how often an empty site gains it for at least a second. Where the bound molecule stays that long, every collision is assumed to count, less any that a calculated saddle before that state turns back. Otherwise it's the collisions times the chance of its likeliest reaction that leaves its central atom there. It has a range where a product can fall back or carry that atom off, or where the whole molecule, if it ignored its neighbours, would fill most sites but leaves within a second, as the further step that uses that state up takes a second or no time. Where r²SCAN+rVV10 has a by-product leave within that second, its calculated exit is the further step, and gives no range.", "log10_of_the_precursor's_uptake_on_Mo(110)_over_that_on_crystalline HfO₂": {"r²SCAN+rVV10": [0.0, 0.0, 0.0], "rev-vdW-DF2": [0.0, 0.0, 0.0], "optB88-vdW": [0.0, 0.0, 0.0], "spread": [0.0, 0.0, 0.0]}, "at_400_C": "By r²SCAN+rVV10, on Mo(110) the precursor binds by 6.8 eV and stays, and is assumed to be taken up at every collision, which is an upper limit, as any barrier on its way in is left out. On crystalline HfO₂ the precursor binds by 3.2 eV and stays, and is assumed to be taken up at every collision, which is an upper limit, as any barrier on its way in is left out. On crystalline HfO₂ the face has to rearrange to reach its bound state. Its calculated uptake is within tenfold on the two by all 3 methods. It's over 1 s⁻¹ on both by all 3 methods."}, "run_times": {"about": "Measured hours of all the calculations that this pair draws on, most of which other records share. A card is a GPU.", "programs": ["dft", "dft", "PET-MAD-S 1.6.0", "simple-dftd3 1.7"], "r²SCAN+rVV10": {"core_hours": 475.93}, "rev-vdW-DF2": {"core_hours": 21.22}, "optB88-vdW": {"core_hours": 18.89}, "HSE06-D3(BJ)": {"core_hours": 78.31}, "ωB97M-V": {"core_hours": 142.6, "card_hours": 0.01}, "searches, and other runs": {"core_hours": 79.02, "card_hours": 0.1}}}